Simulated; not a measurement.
{"formula": "LaPd5Ga7", "space_group": "Imm2", "property": "optical response and colour of a metal", "method": {"name": "r²SCAN", "program": "dft", "known_error": "In our tests on 21 metals, its reflectance near 633 nm missed the measured one by 4 percentage points in the median, but by 19 to 28 in copper, TiN and AuAl₂, and in an earlier test by 38 in VN."}, "notes": ["The spectrum is that of independent particles, without local fields or spin–orbit coupling. The free electrons' damping isn't calculated, but taken as 0.1 eV. The transitions between bands are smeared by 0.1 eV, and their lifetimes, which would smooth peaks and dips, are left out.", "A reflectance is a flat surface's at normal incidence, and the colour is that of its mirror reflection in daylight. They and ε are means over polarisations. The film is free-standing and has that mean ε, and the sunlight is AM1.5G. The sphere is far smaller than the wavelength, and a value for a range is a mean over photon energy.", "r²SCAN misplaces the f levels of La, so the transitions from or to them are unreliable.", "The lowest plasmon is taken as the first energy at which ε₁ rises through zero with an ε₂ under 2, or under 5 if that zero is sharp. The strongest peak of energy loss can lie far higher. Over 8 eV ε₁ often grazes zero, so the plasmon can be many eV wide, and another zero could have counted. Its energy hasn't been tested against measurement."], "structure": {"cell": {"a": 5.459, "b": 9.174, "c": 8.701}, "sites": [["La", "2a", 0, 0, 0], ["Pd", "2b", 0, 0.5, 0.2797], ["Pd", "8e", 0.2481, 0.2687, 0.7531], ["Ga", "2a", 0, 0, 0.366], ["Ga", "2a", 0, 0, 0.6523], ["Ga", "2b", 0, 0.5, 0.7502], ["Ga", "4d", 0, 0.2977, 0.4941], ["Ga", "4d", 0, 0.3496, 0.0238]], "relaxed_in": "r²SCAN", "starting_structure": "a calculated one from the Alexandria database"}, "values": {"unscreened_plasma_energy_of_free_electrons_eV": 3.14, "least_unscreened_plasma_energy_over_polarisations_eV": 2.29, "polarisation_of_plasmon_and_onset": "along c", "lowest_plasmon_eV": 13.83, "interband_onset_eV": null, "reflectance_percent": {"450 nm": 51, "550 nm": 55, "633 nm": 60, "650 nm": 61}, "permittivity_at_633_nm": {"ε1": -6.2, "ε2": 19}, "interband_ε2": {"0.5 eV": 98, "0.75 eV": 76, "1 eV": 46, "1.25 eV": 33, "1.5 eV": 26, "2 eV": 18, "3 eV": 12, "5 eV": 8.7}, "plasmonic_quality_−ε1/ε2_at_633_nm": 0.32, "colour_CIELAB": {"L*": 79, "a*": 1, "b*": 5, "C*": 5}, "sunlight_absorbed_by_an_opaque_piece_percent": 38, "daylight_through_a_10_nm_film_percent": 26, "width_of_hyperbolic_range_eV": 0.0, "absorption_of_a_small_sphere_in_water_um2_per_um3": {"400 to 700 nm": 18, "700 to 1350 nm": 4.5}, "mean_interband_ε2_from_800_to_2500_nm": 53}, "ground_state": {"method": "r²SCAN", "program": "dft", "energy_above_hull_meV_per_atom": 109, "magnetic_order": "none"}, "notes_on_the_results": {"notes": ["The free electrons' plasma energy is 3.14 eV (2.5 along a, 2.3 along b and 4.2 along c). The plasmon is given for light polarised along c, where the crystal conducts best. With the transitions between bands, the lowest plasmon lies at 13.83 eV, where that polarisation's ε₁ rises through zero and ε₂, with the free electrons' part, is 0.95.", "For light polarised along c, the ε₂ of the transitions between bands is already over 1 at 0.3 eV, the lowest energy that is looked at, so no onset is given. A clear window, in which it stays under 1 just above the plasmon, is looked for only where the plasmon lies under 5 eV.", "At 633 nm, depending on the polarisation, it reflects 60% along a, 59% along b and 62% along c, a contrast of 4 points by the unrounded values.", "The absorption of a small sphere of it in water has no strong, clear peak between 0.5 and 5 eV, but rises to 61 μm² per μm³ by 5 eV. The sphere's plasmon needs ε₁ near −3.5 and a small ε₂.", "From 1.18 eV to 1.78 eV, ε₁ is negative for one polarisation and positive for another, and that is the widest of several such stretches. But to count as hyperbolic it has to be larger in size than ε₂ in both, and no such range is 0.05 eV wide. Within that stretch it comes nearest at 1.44 eV, where ε is 3.7 + 27i along a, −11 + 29i along b and −21 + 26i along c."]}, "run_times": {"this_property": ["r²SCAN single point with independent-particle optics (13 atoms, 288 k-points, 144-point k-mesh for the optics, 200 bands, k·p interpolation between the k-points): 6.1 min on 4 vCPUs (Intel Xeon)."]}}